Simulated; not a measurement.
{"conductor": "Ta (bcc)", "boundary": "Σ27 (552)[1-10] symmetric tilt boundary", "disorientation_deg": 31.6, "series": ["The resistance of grain boundaries in Ta (bcc): symmetric tilt about [1-10]", "The resistance of the Σ27 (552)[1-10] symmetric tilt boundary in cubic conductors"], "method": "Landauer transmission at zero bias between two semi-infinite perfect crystals, from plane-wave PAW DFT in our DFT code, in r²SCAN, PBEsol, LAK (the meta-GGA of Lebeda, Aschebrock and Kümmel) and PBEsol+SOC (with spin–orbit coupling), all on one structure. The junction's potential comes from a slab of 219 atoms, with about 15 Å or more of each crystal, k-points that span 38 Å or more, a Gaussian smearing of 0.1 eV and no search for lower electronic states. Each crystal's potential comes from a bulk run of its own. The plane waves fade out smoothly around 330 eV in r²SCAN, 300 eV in PBEsol, 570 eV in LAK and 300 eV in PBEsol+SOC. The conductance per area, G, is averaged over the electrons' energies at 300 K, with the atoms at rest, and is summed over 190 inequivalent k-points in r²SCAN, which the program refined. With G₁ and G₂ the perfect crystals' ballistic conductances, the specific resistance is 1/G − (1/G₁ + 1/G₂)/2, a formula that takes the arriving electrons' directions to be randomised. 1 fΩ m² is 10⁻¹⁵ Ω m². In r²SCAN, PBEsol, LAK and PBEsol+SOC we left out the program's second self-consistent run, at 300 K and on refined k-points.", "structure_found_by": "The clean boundary is flat, ordered and at 0 K. 4,630 trials on interatomic potentials, ranked by the learned potential PET-MAD, proposed its forms. r²SCAN relaxed the best in a periodic bicrystal, whose boundaries are about 13 Å apart, and this is the lowest that ended soundly, or the simplest that ties with it. It was then set between two perfect crystals at r²SCAN's lattice, which were held at the offset of that bicrystal's grains, and r²SCAN relaxed the 20 Å between them again, in a slab with about 7 Å or more of each.", "tests": "On 15 ordered grain boundaries in 11 conductors, 25 Å of each crystal in the slab changed the resistance by at most 0.5%. Relaxing a region about 10 Å thicker around each of those boundaries changed its resistance by at most 2%. As a second code, SIESTA with TBtrans repeated 200 of our smaller ordered boundaries in PBEsol, on the same structures and by the same formula. Of those, 95 had a guest, and 183 were drawn at random. It gave no result on 2 more. Our DFT code's whole resistance differed from SIESTA's by a median 1.3%, and by at most 20%.", "lab_check": "This method missed its lab check. As a share of what measured polycrystals show for each boundary crossed, which is itself uncertain by up to twofold, the median resistance of clean coincidence boundaries was about 90% in Al, 20% in Cu and 20% in Ni. Against less certain measurements it was about 50% in Au and 80% in Mo. Aluminium's coherent twin resisted 9 times as much as in its one measurement, in each of two programs. Earlier studies by this method missed too, as real boundaries in bulk metals resisted more than the calculated ones.", "doubts": ["Some of these results are doubtful; see the notes after them."], "results": {"r²SCAN": {"specific_resistance_fOhm_m2": 0.875, "conductance_per_fOhm_m2": 0.6859, "perfect_crystal's_ballistic_conductance_per_fOhm_m2": 1.71, "percent_of_channels_reflected": 60.0, "program's_estimate_of_the_k_sum's_error_in_the_conductance_percent": 0.7}, "PBEsol": {"specific_resistance_fOhm_m2": 0.804, "conductance_per_fOhm_m2": 0.7288, "perfect_crystal's_ballistic_conductance_per_fOhm_m2": 1.76, "percent_of_channels_reflected": 58.6, "program's_estimate_of_the_k_sum's_error_in_the_conductance_percent": 0.6}, "LAK": {"specific_resistance_fOhm_m2": 0.996, "conductance_per_fOhm_m2": 0.6217, "perfect_crystal's_ballistic_conductance_per_fOhm_m2": 1.63, "percent_of_channels_reflected": 61.9, "program's_estimate_of_the_k_sum's_error_in_the_conductance_percent": 0.6}, "PBEsol+SOC": {"specific_resistance_fOhm_m2": 0.817, "conductance_per_fOhm_m2": 0.7201, "perfect_crystal's_ballistic_conductance_per_fOhm_m2": 1.75, "percent_of_channels_reflected": 58.8, "program's_estimate_of_the_k_sum's_error_in_the_conductance_percent": 0.7}}, "range_across_methods_as_percent_of_their_mean": 22.0, "resistivity_that_one_such_boundary_across_a_line_every_10_nm_would_add_uOhm_cm": {"r²SCAN": 8.75, "PBEsol": 8.04, "LAK": 9.96, "PBEsol+SOC": 8.17}, "copper_calculated_likewise": {"boundary": "Σ5 (210)[001] symmetric tilt boundary", "specific_resistance_fOhm_m2": {"r²SCAN": 0.142, "PBEsol": 0.14, "LAK": 0.146}, "this_boundary's_over_that": {"r²SCAN": 6.2, "PBEsol": 5.7, "LAK": 6.8}}, "the_boundary": {"about": "In r²SCAN, for the clean boundary in the periodic bicrystal. A bond joins atoms within 3.99 Å. An atom is disturbed if its neighbours lie, as a root mean square, over a tenth of the shortest bond from their places in either grain. The grains are distorted even in their middles, so the bicrystal's two boundaries interact. ", "lattice_constants_A": [3.305, 3.305, 3.305], "energy_J_m2": 1.345, "excess_volume_A3_per_A2": 0.14, "repeat's_area_A2": 80.3, "the_boundary's_plane_is": "no mirror or glide plane", "disturbed_atoms_per_nm2": 33.6, "net_bonds_missing_per_nm2": 2.5, "shortest_distances_A": {"bicrystal": {"Ta–Ta": 2.62}, "bulk": {"Ta–Ta": 2.86}}}, "its_electrons": {"method": "r²SCAN", "percent_reflected_at_0.15_eV_below_the_Fermi_level_at_it_and_0.15_eV_above": [61, 60, 60], "least_and_most_Bader_charge_e": {"between_the_crystals": {"Ta": [-0.27, 0.29]}, "in_the_lower_crystal": {"Ta": 0.0}}}, "structure": {"repeat_in_the_plane_A": [[9.3474, 0.0, 0.0], [0.0, 8.5862, 0.0]], "lower_crystal": {"fills_the_heights_below_A": 3.107, "vectors_A": [[-4.6737, 0.0, 0.0], [0.0, -8.5862, 0.0], [2.3369, -1.59, 0.4497]], "atoms_A": [["Ta", 1.169, 8.586, 6.48]]}, "atoms_between_A": [["Ta", 3.507, 2.548, 3.337], ["Ta", 8.177, 2.55, 3.337], ["Ta", 5.845, 0.949, 3.784], ["Ta", 1.164, 0.938, 3.773], ["Ta", 8.17, 7.948, 4.24], ["Ta", 3.512, 7.95, 4.233], ["Ta", 1.167, 6.358, 4.692], ["Ta", 5.843, 6.355, 4.702], ["Ta", 3.51, 4.763, 5.136], ["Ta", 8.171, 4.77, 5.141], ["Ta", 5.847, 3.193, 5.582], ["Ta", 1.161, 3.184, 5.552], ["Ta", 8.171, 1.597, 6.044], ["Ta", 3.512, 1.603, 6.029], ["Ta", 1.165, 0.002, 6.464], ["Ta", 5.845, 0.004, 6.497], ["Ta", 3.515, 6.977, 6.907], ["Ta", 8.167, 6.98, 6.941], ["Ta", 1.16, 5.393, 7.42], ["Ta", 5.849, 5.373, 7.465], ["Ta", 3.505, 3.828, 7.812], ["Ta", 8.181, 3.827, 7.831], ["Ta", 1.156, 2.257, 8.205], ["Ta", 5.861, 2.266, 8.271], ["Ta", 3.527, 0.612, 8.695], ["Ta", 8.169, 0.606, 8.727], ["Ta", 1.171, 7.628, 9.119], ["Ta", 5.842, 7.651, 9.174], ["Ta", 3.522, 6.102, 9.569], ["Ta", 8.161, 6.055, 9.627], ["Ta", 1.151, 4.485, 10.204], ["Ta", 3.431, 2.811, 10.384], ["Ta", 8.237, 2.769, 10.46], ["Ta", 5.836, 4.314, 10.487], ["Ta", 1.232, 1.164, 10.783], ["Ta", 5.766, 1.258, 10.945], ["Ta", 3.505, 8.392, 11.602], ["Ta", 5.876, 6.899, 11.787], ["Ta", 1.12, 6.948, 11.825], ["Ta", 8.197, 0.034, 11.857], ["Ta", 3.417, 5.15, 12.076], ["Ta", 8.25, 5.033, 12.183], ["Ta", 0.699, 2.602, 12.906], ["Ta", 7.011, 2.608, 12.959], ["Ta", 3.975, 2.602, 13.013], ["Ta", 5.772, 5.033, 13.736], ["Ta", 1.256, 5.15, 13.843], ["Ta", 5.824, 0.034, 14.062], ["Ta", 3.554, 6.948, 14.094], ["Ta", 8.145, 6.899, 14.131], ["Ta", 1.169, 8.392, 14.317], ["Ta", 8.255, 1.258, 14.974], ["Ta", 3.442, 1.164, 15.136], ["Ta", 8.186, 4.314, 15.432], ["Ta", 5.785, 2.769, 15.459], ["Ta", 1.243, 2.811, 15.534], ["Ta", 3.523, 4.485, 15.714], ["Ta", 5.86, 6.055, 16.292], ["Ta", 1.152, 6.102, 16.349], ["Ta", 8.179, 7.651, 16.745], ["Ta", 3.502, 7.628, 16.8], ["Ta", 5.852, 0.606, 17.192], ["Ta", 1.146, 0.612, 17.224], ["Ta", 8.161, 2.266, 17.648], ["Ta", 3.517, 2.257, 17.714], ["Ta", 5.84, 3.827, 18.088], ["Ta", 1.168, 3.828, 18.107], ["Ta", 8.173, 5.373, 18.454], ["Ta", 3.514, 5.393, 18.499], ["Ta", 5.854, 6.98, 18.978], ["Ta", 1.159, 6.977, 19.012], ["Ta", 8.176, 0.004, 19.422], ["Ta", 3.509, 0.002, 19.455], ["Ta", 5.85, 1.597, 19.874], ["Ta", 1.161, 1.603, 19.89], ["Ta", 3.513, 3.184, 20.367], ["Ta", 8.174, 3.193, 20.336], ["Ta", 1.164, 4.763, 20.782], ["Ta", 5.85, 4.77, 20.778], ["Ta", 8.178, 6.355, 21.216], ["Ta", 3.507, 6.358, 21.226], ["Ta", 5.851, 7.948, 21.679], ["Ta", 1.162, 7.95, 21.686], ["Ta", 3.51, 0.938, 22.146], ["Ta", 8.176, 0.949, 22.135], ["Ta", 1.167, 2.548, 22.582], ["Ta", 5.844, 2.55, 22.581]], "upper_crystal": {"fills_the_heights_above_A": 22.812, "vectors_A": [[4.6737, 0.0, 0.0], [0.0, 8.5862, 0.0], [-2.3369, 1.59, 0.4497]], "atoms_A": [["Ta", 8.179, 0.0, 19.439]]}}, "notes_on_the_results": {"doubts": ["The bicrystal in which it was searched was distorted even in its grains' middles, so thicker grains may have another form."]}, "run_times": ["r²SCAN relaxation between two leads, in our DFT code (151 atoms): 410 s on 32 vCPUs (Intel Xeon).", "r²SCAN transmission in our DFT code (219 atoms): 410 s on one H100.", "PBEsol transmission in our DFT code (219 atoms): 355 s on one H100.", "LAK transmission in our DFT code (219 atoms): 475 s on one H100.", "PBEsol+SOC transmission in our DFT code (219 atoms): 1,896 s on one H100."]}